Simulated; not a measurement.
{"formula": "Y4AuPSe2", "space_group": "P2/m", "property": "optical response and colour of a metal", "method": {"name": "r²SCAN", "program": "dft", "known_error": "In our tests on 21 metals, its reflectance near 633 nm missed the measured one by 4 percentage points in the median, but by 19 to 28 in copper, TiN and AuAl₂, and in an earlier test by 38 in VN."}, "notes": ["The spectrum is that of independent particles, without local fields or spin–orbit coupling. The free electrons' damping isn't calculated, but taken as 0.1 eV. The transitions between bands are smeared by 0.1 eV, and their lifetimes, which would smooth peaks and dips, are left out.", "A reflectance is a flat surface's at normal incidence, and the colour is that of its mirror reflection in daylight. They and ε are means over polarisations. The film is free-standing and has that mean ε, and the sunlight is AM1.5G. The sphere is far smaller than the wavelength, and a value for a range is a mean over photon energy. The dip is the lowest clear local minimum from 390 to 750 nm, and its place is only rough.", "The lowest plasmon is taken as the first energy at which ε₁ rises through zero with an ε₂ under 2, or under 5 if that zero is sharp. The strongest peak of energy loss can lie far higher. Over 8 eV ε₁ often grazes zero, so the plasmon can be many eV wide, and another zero could have counted. Its energy hasn't been tested against measurement."], "values": {"unscreened_plasma_energy_of_free_electrons_eV": 2.71, "least_unscreened_plasma_energy_over_polarisations_eV": 2.4, "polarisation_of_plasmon_and_onset": "in the direction in which the crystal conducts best", "lowest_plasmon_eV": 15.73, "interband_onset_eV": null, "reflectance_percent": {"450 nm": 29, "550 nm": 26, "633 nm": 26, "650 nm": 28}, "permittivity_at_633_nm": {"ε1": 1.9, "ε2": 5.0}, "dip_in_reflectance": {"wavelength_nm": 580, "reflectance_percent": 24}, "interband_ε2": {"0.5 eV": 47, "0.75 eV": 35, "1 eV": 18, "1.25 eV": 10, "1.5 eV": 8.0, "2 eV": 4.9, "3 eV": 7.2, "5 eV": 7.6}, "colour_CIELAB": {"L*": 58, "a*": 1, "b*": -5, "C*": 5}, "sunlight_absorbed_by_an_opaque_piece_percent": 57, "daylight_through_a_10_nm_film_percent": 57, "width_of_hyperbolic_range_eV": 0.0, "absorption_of_a_small_sphere_in_water_um2_per_um3": {"400 to 700 nm": 18, "700 to 1350 nm": 14}, "mean_interband_ε2_from_800_to_2500_nm": 22}, "structure": {"cell": {"a": 7.142, "b": 4.025, "c": 7.128, "beta": 108.63}, "sites": [["Y", "2m", 0.2357, 0, 0.7379], ["Y", "2n", 0.2423, 0.5, 0.2536], ["Au", "1a", 0, 0, 0], ["P", "1f", 0, 0.5, 0.5], ["Se", "1e", 0.5, 0.5, 0], ["Se", "1g", 0.5, 0, 0.5]], "relaxed_in": "r²SCAN", "starting_structure": "a calculated one from the Alexandria database"}, "ground_state": {"method": "r²SCAN", "program": "dft", "energy_above_hull_meV_per_atom": 69, "magnetic_order": "none"}, "notes_on_the_results": {"notes": ["The free electrons' plasma energy is 2.71 eV (2.9 at 15° from a, 2.8 at 33° from c and 2.4 along b). The plasmon is given for light polarised in the direction in which the crystal conducts best. That polarisation's ε₁ first rises through zero at 1.70 eV, but with an ε₂ of 6.1 that is too damped to count as a plasmon. The lowest zero that is sharp, or has little loss, is the plasmon at 15.73 eV.", "Up to 8 eV, the mean ε₂ of the transitions between bands has local peaks of 7.2 at 3.0 eV and 8.7 at 5.5 eV. For light polarised in the direction in which the crystal conducts best, the ε₂ of the transitions between bands is already over 1 at 0.3 eV, the lowest energy that is looked at, so no onset is given. A clear window, in which it stays under 1 just above the plasmon, is looked for only where the plasmon lies under 5 eV.", "At 633 nm, depending on the polarisation, the reflectance runs from 25 to 27%, a contrast of 3 points by the unrounded values.", "Between 0.5 and 5 eV, a small sphere of it in water absorbs with its most prominent peak at 1.83 eV, where its cross-section for each volume is 24 μm² per μm³ and ε is −2.2 + 5.1i for the polarisation that absorbs most. By 5 eV that cross-section has risen further, to 37. The sphere's plasmon needs ε₁ near −3.5 and a small ε₂.", "From 5.72 eV to 7.10 eV, ε₁ is negative for one polarisation and positive for another, and that is the widest of several such stretches. But to count as hyperbolic it has to be larger in size than ε₂ in both, and no such range is 0.05 eV wide. Within that stretch it comes nearest at 6.74 eV, where ε is −1.1 + 7.4i at 6° from c and 1.1 + 7.3i nearly perpendicular to the bc plane."]}, "run_times": {"this_property": ["r²SCAN single point with independent-particle optics (8 atoms, 324 k-points, 126 bands, k·p interpolation between the k-points): 2.2 min on 4 vCPUs (AMD EPYC)."]}}